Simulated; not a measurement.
{"formula": "CuAgGa", "space_group": "P4/nmm", "property": "orbital make-up of the electronic states", "method": {"name": "r²SCAN, with Löwdin's projections of the states", "program": "our DFT code", "known_error": "In our tests on 61 crystals, our DFT code and VASP agreed within 0.05 eV on a centre and 1 point on a share nine times in ten, but another choice of orbitals often changes a share by 10 to 60% of itself, and typically moves a centre by 0.1 eV, or by 0.3 for an early metal's d and 0.7 for a metal's p."}, "notes": ["Our DFT code projects the states on free atoms' orbitals, made orthogonal by Löwdin's method, and our own script averages over energy, so counts and shares are approximate.", "A shell's centre is the mean energy of the middle 80% of its filled states, over all its element's atoms, and its marks are the means around their 10% and 90% points. Its count includes its share of the bonds, so a formally empty shell has one too.", "Energies are from the Fermi level, and states are counted down to −12 eV, or −17 for Ga 4s and Ga 4p. A shell may have gaps between its marks, so its centre is a mean and needn't be a level. Weight in a distant band can pull a mark far out, and the centre too.", "Densities of states are of both spins, and are converged to about 5%, except beside narrow peaks and in dips. Those at the Fermi level are averaged over about 0.1 eV, so beside a steep edge they take in its tail.", "The rest of the states lies in shells that aren't named, such as most elements' outer s, or in no orbital, as between the atoms. Most metals' empty p shells aren't projected on, so their neighbours' counts and shares take in part of that weight."], "structure": {"origin_choice": 2, "cell": {"a": 2.98, "c": 9.923}, "sites": [["Cu", "2c", 0.25, 0.25, 0.0684], ["Ag", "2c", 0.25, 0.25, 0.3975], ["Ga", "2c", 0.25, 0.25, 0.7886]], "relaxed_in": "r²SCAN", "starting_structure": "a calculated one from the Alexandria database"}, "values": {"filled_shells": {"Cu 3d": {"electrons_per_atom": 9.7, "centre_eV": -3.6, "lower_mark_eV": -4.9, "upper_mark_eV": -2.5}, "Ag 4d": {"electrons_per_atom": 9.8, "centre_eV": -5.2, "lower_mark_eV": -6.4, "upper_mark_eV": -3.9}, "Ga 4s": {"electrons_per_atom": 1.3, "centre_eV": -6.88, "lower_mark_eV": -10.2, "upper_mark_eV": -1.2}, "Ga 4p": {"electrons_per_atom": 2.6, "centre_eV": -4.13, "lower_mark_eV": -8.4, "upper_mark_eV": -0.8}}, "states_at_the_fermi_level_per_eV_per_atom": 0.23, "mean_states_per_eV_per_atom_in_ranges_from_the_fermi_level": {"−1.5 to 0 eV": 0.29, "−0.3 to 0 eV": 0.24, "0 to 0.3 eV": 0.22, "0 to 1.5 eV": 0.22}, "shares_at_the_fermi_level_percent": {"Ga 4p": 44, "Ga 4s": 14, "Cu 3d": 12, "Ag 4d": 7, "the rest": 23}, "states_at_the_fermi_level_per_eV_per_atom_of_its_element": {"Cu 3d": 0.081, "Ag 4d": 0.046, "Ga 4s": 0.097, "Ga 4p": 0.31}}, "ground_state": {"method": "r²SCAN", "program": "our DFT code", "energy_above_hull_meV_per_atom": 68, "magnetic_order": "none"}, "notes_on_the_results": {"notes": ["Within 1.5 eV of the Fermi level the density of states, per eV and atom and averaged over about 0.1 eV, is highest (0.34) at −1.45 eV. Within 1.5 eV of the Fermi level it is lowest (0.20) at +0.85 eV."]}, "run_times": {"this_property": ["Our DFT code, r²SCAN single point with density of states (6 atoms, 576 k-points, 3,388-point k-mesh for the density of states): 53 s on 4 vCPUs (Intel Xeon)."]}}